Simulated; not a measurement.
{"formula": "Ba3Sc2ZrO9", "space_group": "P-3m1", "property": "orbital make-up of the electronic states", "method": {"name": "r²SCAN, with Löwdin's projections of the states", "program": "our DFT code", "known_error": "In our tests on 61 crystals, our DFT code and VASP agreed within 0.05 eV on a centre and 1 point on a share nine times in ten, but another choice of orbitals often changes a share by 10 to 60% of itself, and typically moves a centre by 0.1 eV, or by 0.3 for an early metal's d and 0.7 for a metal's p."}, "notes": ["Our DFT code projects the states on free atoms' orbitals, made orthogonal by Löwdin's method, and our own script averages over energy, so counts and shares are approximate.", "A shell's centre is the mean energy of the middle 80% of its filled states, over all its element's atoms, and its marks are the means around their 10% and 90% points. Its count includes its share of the bonds, so a formally empty shell has one too.", "What a shell has below the lowest energy that is counted, as in the 2s bands of N, O and F, is left out, so its count can be short.", "Energies are from the Fermi level, and states are counted down to −12 eV, or −17 for Ba 5p. A shell may have gaps between its marks, so its centre is a mean and needn't be a level. Weight in a distant band can pull a mark far out, and the centre too.", "Densities of states are of both spins, and are converged to about 5%, except beside narrow peaks and in dips. Those at the Fermi level are averaged over about 0.1 eV, so beside a steep edge they take in its tail.", "The rest of the states lies in shells that aren't named, such as most elements' outer s, or in no orbital, as between the atoms. Most metals' empty p shells aren't projected on, so their neighbours' counts and shares take in part of that weight.", "The empty d shell of Ba is projected on for the shares, and not for the counts.", "The d shells of Ba and Sc are wide enough to take in part of the neighbours' states, so their weight in the filled states and at the Fermi level can be too high.", "These states are calculated without spin–orbit coupling, which would split Ba 5p.", "The remaining notes are on the crystal's structure and ground state.", "Without a U, r²SCAN can turn an insulating oxide or halide with moments into a metal.", "r²SCAN can give a metal moments that are too large, or that the real one lacks, and can choose the wrong order."], "structure": {"cell": {"a": 5.922, "c": 7.27}, "sites": [["Ba", "1a", 0, 0, 0], ["Ba", "2d", "1/3", "2/3", 0.33], ["Sc", "2d", "1/3", "2/3", 0.83], ["Zr", "1b", 0, 0, 0.5], ["O", "3e", 0.5, 0, 0], ["O", "6i", 0.1661, 0.8339, 0.6666]], "relaxed_in": "r²SCAN", "starting_structure": "a calculated one from the Alexandria database"}, "values": {"filled_shells": {"Ba 5p": {"electrons_per_atom": 5.9, "centre_eV": -10.44, "lower_mark_eV": -10.7, "upper_mark_eV": -9.8}, "Sc 3d": {"electrons_per_atom": 1.2, "centre_eV": -2.11, "lower_mark_eV": -3.4, "upper_mark_eV": -1.0}, "Zr 4d": {"electrons_per_atom": 1.9, "centre_eV": -2.55, "lower_mark_eV": -3.8, "upper_mark_eV": -1.6}, "O 2p": {"electrons_per_atom": 5.0, "centre_eV": -1.53, "lower_mark_eV": -2.9, "upper_mark_eV": -0.4}}, "states_at_the_fermi_level_per_eV_per_atom": 0.48, "mean_states_per_eV_per_atom_in_ranges_from_the_fermi_level": {"−1.5 to 0 eV": 1.03, "−0.3 to 0 eV": 0.79, "0 to 0.3 eV": 0.35, "0 to 1.5 eV": 0.089}, "shares_at_the_fermi_level_percent": {"O 2p": 94, "Ba 5d": 2, "Sc 3d": 1, "the rest": 2}, "states_at_the_fermi_level_per_eV_per_atom_of_its_element": {"Ba 5d": 0.046, "Sc 3d": 0.031, "Zr 4d": 0.026, "O 2p": 0.75}}, "ground_state": {"method": "r²SCAN", "program": "our DFT code", "energy_above_hull_meV_per_atom": 67, "magnetic_order": "ferromagnetic"}, "notes_on_the_results": {"notes": ["Within 1.5 eV of the Fermi level the density of states, per eV and atom and averaged over about 0.1 eV, is highest (1.35) at −0.55 eV. It stays above half of that from −2.53 to −0.08 eV, which reaches beyond those 1.5 eV. Within 1.5 eV of the Fermi level it is lowest (0.000) at the upper end of that range.", "The remaining notes are on the crystal's structure and ground state.", "The ground state's Fermi level lies about 0.4 eV below a gap of about 4.1 eV, with 2 holes between them for every 15 atoms."]}, "run_times": {"this_property": ["Our DFT code, r²SCAN single point with density of states, 2 runs (15 atoms, 245 k-points, 1,521-point k-mesh for the density of states, spin-polarised): 47 to 56 s each on 16 vCPUs (AMD EPYC).", "Of these, the runs added for the analysis of the shells (methods run: r²SCAN) used 13 vCPU-minutes.", "Of these, the runs added for the analysis of the Fermi level (methods run: r²SCAN) used 15 vCPU-minutes.", "A calculation may also rest on runs that weren't added for it."]}}